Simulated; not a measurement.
{"formula": "HgMnGeS3", "space_group": "Cmcm", "property": "relaxed structure and formation energy", "method": {"name": "r²SCAN", "program": "dft", "known_error": "On magnetic metals in our tests, it missed measured formation enthalpies by 0.08 eV per atom and volumes by 2% on average. Its competing phases and elements may have used any of our builds. Put on one zero, their energies agreed within 0.13 meV per atom in nine of ten, but about one magnetic run in fifty ended in another state."}, "notes": ["The values with spin–orbit coupling rest on a further run, with no atom moved and the spins started along c. All the others leave it out.", "The hull is built from a list of measured and predicted phases of these elements, in the same method. Most of those were relaxed by a learned potential and then loosely by DFT, which in a few left the potential's cell as it was.", "In our tests the cohesive energies of 22 transition metals missed by 0.4 eV per atom on average, and a compound carries its elements' errors in proportion.", "The states at the Fermi level are averaged over about 0.1 eV.", "A label such as S1 counts that element's sites, in the structure's order.", "Our list of phases has no other structure of this formula, so none was compared.", "A non-collinear magnetic order, of which none was calculated, may be lower.", "Without a U, r²SCAN can turn an insulating sulfide or selenide with moments into a metal, as r²SCAN did GaV₄S₈ in our tests, though most such metals had no gap in HSE06 either.", "r²SCAN can give a metal moments that are too large, or that the real one lacks, and can choose the wrong order."], "caution": "Some of these results are doubtful; see the notes after them.", "structure": {"cell": {"a": 3.463, "b": 13.47, "c": 10.536}, "sites": [["Hg", "4c", 0, 0.2938, 0.25], ["Mn", "4a", 0, 0, 0], ["Ge", "4c", 0, 0.6257, 0.25], ["S", "4c", 0, 0.0045, 0.25], ["S", "8f", 0, 0.3806, -0.0066]], "relaxed_in": "r²SCAN", "before_relaxation": {"source": "a calculated one from the Open Quantum Materials Database", "space_group": "Cmcm", "cell": {"a": 3.469, "b": 15.243, "c": 9.77}, "sites": [["Hg", "4c", 0, 0.287, 0.25], ["Mn", "4a", 0, 0, 0], ["Ge", "4c", 0, 0.633, 0.25], ["S", "4c", 0, 0.0213, 0.25], ["S", "8f", 0, 0.3956, 0.0115]]}}, "values": {"formation_energy_eV_per_atom": -0.441, "energy_above_hull_meV_per_atom": 134, "cohesive_energy_eV_per_atom": 3.18, "band_gap_eV": 0.0, "states_at_fermi_level_per_eV_per_atom": 0.17, "unenhanced_sommerfeld_coefficient_mJ_per_K2_per_mol_of_atoms": 0.41, "density_g_per_cm3": 5.74, "volume_Å3_per_atom": 20.48, "magnetic_order": "antiferromagnetic", "kind_of_order_is_decided_in_this_method": true, "net_moment_μB_per_formula_unit": 0.0, "formation_energy_with_spin_orbit_eV_per_atom": -0.436, "band_gap_with_spin_orbit_eV": 0.0, "states_at_fermi_level_with_spin_orbit_per_eV_per_atom": 0.17, "dimensions_of_bonding": 3, "is_polar": false, "nearest_neighbours_Å": {"Mn–S": 2.36, "Ge–S": 2.38, "Hg–Ge": 2.85}, "neighbours": {"Hg": "2 Ge at 2.85 Å, 2 S at 2.95 Å and 2 Hg at 3.46 Å [2 more S at 3.32 Å]", "Mn": "6 S (4 at 2.36 and 2 at 2.63 Å) [MnS₆ octahedron, uneven bonds, angles 86 to 94°]", "Ge": "4 S (2 at 2.38 and 2 at 2.57 Å) and 2 Hg at 2.85 Å [GeS₄, with angles of 89, 93 and 176°]", "S1": "2 Ge at 2.38 Å (93° apart) and 2 Mn at 2.63 Å", "S2": "2 Mn at 2.36 Å, 1 Ge at 2.57 Å and 1 Hg at 2.95 Å"}, "shortest_distances_of_other_pairs_Å": {"Mn–Mn": 3.46, "Ge–Ge": 3.46, "Mn–Ge": 3.58}, "lowest_mixture_of_other_formulas": [{"formula": "Mn2GeS4", "space_group": "Pnma", "share_of_atoms": 0.583, "formation_energy_eV_per_atom": -0.813}, {"formula": "GeS2", "space_group": "P2_1/c", "share_of_atoms": 0.25, "formation_energy_eV_per_atom": -0.402, "structure_is_from": "the Materials Project"}, {"formula": "Hg", "share_of_atoms": 0.167}], "energy_above_that_mixture_meV_per_atom": 134}, "notes_on_the_results": {"notes": ["DFT reaches this structure both by itself and after a learned potential has taken the relaxation's first steps. No distortion of lower symmetry was looked for, except any that an order of spins or orbitals brings, so the crystal may be unstable against one.", "Through its 6 S, Mn shares edges with 2 Mn and 4 Ge, and corners with 2 Mn (Mn–S–Mn 177°). Through its 4 S, Ge shares edges with 4 Mn, and corners with 2 Ge (Ge–S–Ge 93°). That count leaves out Hg.", "The formation energy is relative to solid Hg, antiferromagnetic δ-Mn (lower in r²SCAN than its usual form), diamond Ge and orthorhombic S₈.", "In its magnetic order, a distortion strains the crystal by up to 1.1% and shifts atoms by up to 0.08 Å, which is averaged out in the structure that is given.", "Its electrons could fill whole bands, but these overlap the next by at least 0.83 eV."]}, "run_times": {"relaxation_and_ground_state": ["The learned potential PET-OMat, first guess at the structure, which DFT may not use (12 atoms): 10 s on 4 vCPUs (Intel Xeon).", "r²SCAN single point, 7 runs (12 atoms, spin-polarised): from 27 s (40 k-points) to 36 s (160 k-points, light settings) on 4 vCPUs (Intel Xeon), summing to 3.5 min.", "r²SCAN single point, 24 runs (spin-polarised, light settings): from 8 s (12 atoms, 144 k-points) to 65 s (48 atoms, 48 k-points) on 16 vCPUs (Intel Xeon), summing to 8.7 min.", "r²SCAN relaxation, 12 runs (spin-polarised): from 13 s (12 atoms, 81 k-points, 6 steps) to 5.2 min (24 atoms, 288 k-points, 8 steps) on 16 vCPUs, summing to 21 min.", "r²SCAN single point with band energies (24 atoms, 288 k-points, bands at 165 k-points, spin-polarised): 3.0 min on 16 vCPUs (Intel Xeon).", "r²SCAN single point with density of states (24 atoms, 48 k-points, 384-point k-mesh for the density of states, spin-polarised): 38 s on 16 vCPUs (Intel Xeon).", "r²SCAN+SOC single point with density of states (24 atoms, 48 k-points, 384-point k-mesh for the density of states): 95 s on 16 vCPUs (AMD EPYC).", "Together these used 9.4 vCPU-hours."]}}